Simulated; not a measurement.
{"material": "amorphous SiO₂/largely crystalline HfO₂ with an oxide layer of 50% Al and 50% Be, at 3.6×10¹⁴ cations/cm²", "family": "thinner and thicker dipole layers between amorphous silica and largely crystalline hafnia", "design": {"dopant": "Be", "codopant": "Al", "share": 50, "cations": 4}, "added_cations_1e14_per_cm2": {"Al": 1.81, "Be": 1.81}, "method": "Learned potentials made this structure. NEP89 quenched the two films, and PET-MAD relaxed them, and then, with every mass set to 25 u, melted the middle of the stack at 5000 K, held it at 3200 K for 4.5 ps, cooled it to 1400 K in 9 ps and then to 100 K, and relaxed it. r²SCAN at 500 eV (PAW, Γ point, dipole correction) then relaxed it for up to 12 steps, towards 0.12 eV/Å. Atoms tagged 0 stayed where the potentials put them, and those tagged 2 moved as one body. The undoped stacks' and crystalline oxides' values were calculated beforehand in the DFT code, with the same PAW files. A threshold shift is the vacuum step of a blank, which is the same stack with a layer of HfO₂, less this stack's. The blank's layer has as many cations as this one. What HSE06 adds to the blank is taken from a blank with eight. No cell was tested for whether bonds still join the silica to the hafnia.", "check_against_measurements": "At this dose the method failed its check. With La, Al and Y, mean shifts from the blank were 0.165 V off, where predicting no shift gives 0.166, though the three came out in the measured order. From the stack with no layer, which wasn't the check's zero, they were 0.05 V off. The measured values were interpolated or scaled from other doses, and the other elements and quantities are unchecked at this one. Measured with Al alone, in other stacks: +40 mV for each 10¹⁴/cm² (Suarez-Segovia et al., IEEE Electron Device Letters), and +0.12 V for 0.56 nm of its oxide (Zheng et al., IEEE Transactions on Electron Devices, 2022). No measured shift was compared for Be.", "limits": "There is no silicon channel, gate metal or fixed charge, and the layer was put at the interface by hand. The potentials have no explicit long-range electrostatics. PET-MAD's energies favour large dipoles more than r²SCAN's do, so it probably exaggerates differences between layers. The slab's free faces can set its gap. The melt's height is fixed by an assumed volume for each oxide, which the added thickness mostly repeats.", "note": "This is one small glass. Its step scatters from glass to glass by 0.6 to 1.2 V, depending on the layer, so only the mean of many is a prediction. A state's shares are as the DFT code divides it among the atoms, and another division would give other shares.", "zero_of_the_shifts": "The blank only adds HfO₂ to HfO₂, which should shift nothing, yet its vacuum step lies 0.21 ± 0.05 V from that of the stack with no layer, for an unknown cause. So the zero of these shifts is unsure by about that much, and those from the blank were mostly more negative than the measured ones.", "threshold_shift_of_all_cells_V": {"mean": 0.135, "standard_error": 0.071, "cells": 126, "mean_from_the_stack_with_no_layer": 0.341}, "r2SCAN": {"vacuum_step_hafnia_less_silica_eV": -1.377, "slab_gap_eV": 4.525, "highest_filled_state_shares": {"Si": 0.0, "O": 0.95, "Hf": 0.05, "Be": 0.0, "Al": 0.0}, "lowest_empty_state_shares": {"Si": 0.0, "O": 0.39, "Hf": 0.61, "Be": 0.0, "Al": 0.0}, "threshold_shift_V": 0.309, "largest_force_left_eV_per_angstrom": 0.079, "dopants": {"Al": {"effective_coordination_number": 3.72, "oxygen_bond_angstrom": 1.784, "share_of_its_oxygens_on_Si": 0.57, "share_of_its_oxygens_on_Hf": 0.29}, "Be": {"effective_coordination_number": 3.47, "oxygen_bond_angstrom": 1.574, "share_of_its_oxygens_on_Si": 0.14, "share_of_its_oxygens_on_Hf": 0.71}}, "Si_O_Si_bridges": 44, "oxygens_on_one_Si": 8, "O_O_bonds": 0}, "structure_from_the_learned_potentials": {"cell_angstrom": [10.5, 10.5, 27.0], "elements": "Si Si Si O O Si O Si O O O O O Si O Si O Si O O O Si O O Si O O O O O Si Si Si O Si Si O Si O O O O Si O Si O O O O O Si Si O O O Si Si O O O Si O O Si O O O O O O O O Hf O O O Hf O O O O O O O O O O O Hf Hf O O O O Hf O Hf Hf Hf Hf Hf O O O O Hf O Hf O Hf Hf O O O O Hf O O Hf O Hf Hf Hf O O Hf Hf O Hf Hf O O O O Hf O O O O O O O O O Be O Al O O Be O Al O", "tags": "100000100111101010100010000011111100110000011010001111111110111101101000122212212212222111111221112121211212122211211122211221112212212111221221111111111", "positions_angstrom": [[4.622, 6.66, 11.942], [4.351, 6.326, 8.761], [2.448, 8.462, 7.912], [2.838, 4.144, 6.072], [7.627, 9.33, 5.214], [5.653, 1.527, 7.662], [5.145, 0.746, 8.966], [7.677, 0.293, 5.909], [6.146, 0.677, 6.342], [4.33, 2.728, 11.169], [8.541, 7.266, 12.242], [4.014, 6.416, 10.408], [3.981, 5.866, 13.242], [7.079, 5.138, 6.014], [8.254, 10.037, 11.613], [1.261, 4.443, 6.322], [1.96, 3.956, 10.307], [0.442, 7.311, 6.263], [4.62, 8.274, 12.35], [1.574, 8.473, 6.529], [0.241, 3.421, 5.521], [9.214, 2.897, 5.837], [8.359, 4.707, 11.972], [8.537, 1.519, 5.178], [8.112, 7.9, 5.844], [5.745, 7.101, 8.603], [7.882, 7.853, 7.465], [10.353, 6.924, 7.714], [9.786, 3.703, 10.003], [0.28, 0.081, 11.373], [0.121, 7.497, 9.238], [9.458, 10.139, 10.534], [7.763, 6.124, 11.427], [0.357, 6.082, 10.023], [7.291, 6.694, 8.454], [4.309, 4.074, 6.751], [5.908, 0.383, 12.319], [7.387, 10.294, 12.938], [3.362, 9.729, 8.26], [4.557, 2.524, 7.063], [8.149, 4.062, 5.453], [8.451, 0.153, 7.327], [8.473, 1.536, 8.195], [9.621, 8.663, 9.832], [3.672, 0.29, 9.434], [7.405, 5.312, 7.606], [1.499, 8.34, 9.209], [3.285, 7.091, 7.826], [7.002, 2.208, 8.265], [9.685, 7.836, 5.41], [8.023, 7.582, 13.748], [8.852, 3.274, 11.29], [8.006, 6.41, 9.857], [6.037, 3.247, 13.361], [9.828, 2.425, 12.277], [0.534, 1.326, 12.407], [4.461, 9.9, 12.343], [9.123, 0.912, 9.561], [1.944, 2.016, 12.043], [4.376, 4.826, 8.185], [2.765, 2.615, 10.774], [7.439, 2.53, 11.066], [3.766, 10.172, 10.918], [0.635, 4.526, 9.539], [0.984, 4.418, 7.942], [2.66, 1.546, 9.518], [6.991, 8.869, 13.622], [9.368, 2.627, 7.435], [8.017, 0.816, 14.001], [7.318, 6.586, 5.28], [1.026, 5.926, 5.684], [5.529, 4.662, 5.825], [1.216, 10.065, 17.698], [3.821, 6.43, 19.999], [6.308, 1.184, 21.759], [3.821, 9.929, 20.001], [6.156, 3.0, 17.47], [6.35, 6.43, 19.802], [1.103, 6.426, 19.823], [5.058, 4.628, 18.191], [6.307, 4.681, 21.756], [3.509, 1.176, 21.819], [5.447, 1.192, 18.207], [8.748, 8.178, 21.822], [1.063, 4.676, 21.779], [6.308, 8.186, 21.752], [9.078, 2.923, 20.007], [7.379, 6.231, 14.362], [6.226, 9.883, 17.632], [3.588, 8.229, 16.416], [5.006, 8.197, 18.149], [0.018, 4.577, 18.198], [6.178, 6.154, 11.772], [6.35, 9.937, 19.798], [2.36, 6.427, 21.402], [9.234, 8.162, 14.621], [1.233, 6.311, 17.504], [9.176, 4.465, 16.55], [10.195, 1.175, 20.302], [8.951, 1.409, 15.667], [7.601, 9.928, 21.387], [2.315, 8.162, 17.895], [1.105, 9.928, 19.821], [3.541, 3.084, 14.792], [2.332, 4.587, 17.022], [2.36, 2.926, 21.402], [5.478, 1.88, 15.782], [10.192, 4.675, 20.305], [7.383, 7.928, 17.362], [7.601, 6.428, 21.389], [2.36, 9.927, 21.403], [9.077, 9.926, 20.005], [10.004, 6.355, 16.456], [2.506, 1.314, 17.148], [6.352, 2.926, 19.799], [1.301, 2.891, 17.685], [3.754, 0.06, 13.622], [7.926, 10.304, 16.648], [7.6, 2.924, 21.388], [3.508, 8.177, 21.818], [4.939, 4.68, 20.283], [3.66, 5.171, 15.155], [6.098, 6.339, 17.653], [1.105, 2.921, 19.82], [3.823, 2.928, 20.003], [9.087, 8.489, 16.548], [3.684, 1.008, 15.417], [4.823, 6.649, 16.084], [4.938, 8.181, 20.281], [4.94, 1.179, 20.282], [2.223, 9.742, 15.695], [1.064, 8.178, 21.779], [8.747, 4.674, 21.82], [10.366, 8.412, 18.102], [10.194, 8.177, 20.304], [8.44, 3.67, 14.858], [0.116, 1.172, 18.256], [10.344, 10.224, 16.091], [1.064, 1.179, 21.779], [8.75, 1.174, 21.821], [0.578, 0.787, 13.934], [9.078, 6.427, 20.01], [3.507, 4.679, 21.817], [7.522, 4.954, 17.483], [5.191, 3.041, 14.717], [8.033, 2.468, 17.11], [7.031, 4.497, 14.214], [4.803, 9.877, 16.187], [10.499, 2.827, 16.174], [0.925, 10.239, 14.949], [2.325, 6.722, 15.707], [5.892, 2.366, 11.85], [5.672, 4.364, 15.51]]}, "structure_after_r2SCAN": {"cell_angstrom": [10.5, 10.5, 27.0], "elements": "Si Si Si O O Si O Si O O O O O Si O Si O Si O O O Si O O Si O O O O O Si Si Si O Si Si O Si O O O O Si O Si O O O O O Si Si O O O Si Si O O O Si O O Si O O O O O O O O Hf O O O Hf O O O O O O O O O O O Hf Hf O O O O Hf O Hf Hf Hf Hf Hf O O O O Hf O Hf O Hf Hf O O O O Hf O O Hf O Hf Hf Hf O O Hf Hf O Hf Hf O O O O Hf O O O O O O O O O Be O Al O O Be O Al O", "tags": "100000100111101010100010000011111100110000011010001111111110111101101000122212212212222111111221112121211212122211211122211221112212212111221221111111111", "positions_angstrom": [[4.608, 6.692, 11.871], [4.351, 6.326, 8.761], [2.448, 8.462, 7.912], [2.838, 4.144, 6.072], [7.627, 9.33, 5.214], [5.653, 1.527, 7.662], [5.144, 0.751, 8.965], [7.677, 0.293, 5.909], [6.146, 0.677, 6.342], [4.322, 2.74, 11.053], [8.533, 7.302, 12.121], [3.972, 6.426, 10.371], [3.963, 5.879, 13.126], [7.079, 5.138, 6.014], [8.207, 10.021, 11.489], [1.261, 4.443, 6.322], [1.945, 3.985, 10.291], [0.442, 7.311, 6.263], [4.625, 8.303, 12.263], [1.574, 8.473, 6.529], [0.241, 3.421, 5.521], [9.214, 2.897, 5.837], [8.293, 4.714, 11.956], [8.537, 1.519, 5.178], [8.112, 7.9, 5.844], [5.745, 7.101, 8.603], [7.882, 7.853, 7.465], [10.353, 6.924, 7.714], [9.753, 3.776, 9.955], [0.261, 0.07, 11.346], [0.125, 7.505, 9.228], [9.458, 10.139, 10.48], [7.742, 6.137, 11.37], [0.376, 6.108, 10.026], [7.291, 6.694, 8.454], [4.309, 4.074, 6.751], [5.897, 0.407, 12.188], [7.368, 10.32, 12.817], [3.362, 9.729, 8.26], [4.557, 2.524, 7.063], [8.149, 4.062, 5.453], [8.451, 0.153, 7.327], [8.473, 1.536, 8.195], [9.615, 8.671, 9.78], [3.649, 0.325, 9.386], [7.405, 5.312, 7.606], [1.5, 8.348, 9.205], [3.285, 7.091, 7.826], [7.002, 2.208, 8.265], [9.685, 7.836, 5.41], [8.033, 7.641, 13.62], [8.83, 3.305, 11.222], [8.047, 6.381, 9.815], [6.059, 3.3, 13.175], [9.832, 2.467, 12.178], [0.521, 1.362, 12.312], [4.457, 9.924, 12.234], [9.173, 0.936, 9.533], [1.946, 2.011, 11.953], [4.376, 4.826, 8.185], [2.756, 2.635, 10.694], [7.446, 2.54, 10.945], [3.702, 10.19, 10.853], [0.629, 4.561, 9.524], [0.984, 4.418, 7.942], [2.635, 1.581, 9.426], [6.971, 8.904, 13.523], [9.368, 2.627, 7.435], [8.04, 0.852, 13.828], [7.318, 6.586, 5.28], [1.026, 5.926, 5.684], [5.529, 4.662, 5.825], [1.332, 10.125, 17.464], [3.935, 6.487, 19.73], [6.422, 1.24, 21.49], [3.935, 9.986, 19.732], [6.278, 3.061, 17.214], [6.464, 6.487, 19.533], [1.217, 6.483, 19.554], [5.148, 4.681, 17.927], [6.421, 4.738, 21.487], [3.622, 1.233, 21.55], [5.544, 1.246, 17.945], [8.862, 8.235, 21.553], [1.176, 4.733, 21.51], [6.422, 8.243, 21.483], [9.191, 2.98, 19.738], [7.421, 6.282, 14.246], [6.325, 9.938, 17.375], [3.682, 8.282, 16.19], [5.106, 8.246, 17.889], [0.114, 4.638, 17.928], [6.16, 6.181, 11.685], [6.464, 9.994, 19.529], [2.474, 6.484, 21.133], [9.282, 8.258, 14.406], [1.289, 6.411, 17.26], [9.258, 4.511, 16.278], [10.309, 1.232, 20.033], [9.071, 1.432, 15.449], [7.715, 9.985, 21.118], [2.433, 8.239, 17.684], [1.218, 9.985, 19.552], [3.616, 3.103, 14.644], [2.419, 4.652, 16.779], [2.473, 2.982, 21.133], [5.611, 1.918, 15.542], [10.306, 4.732, 20.036], [7.459, 7.983, 17.097], [7.714, 6.484, 21.12], [2.473, 9.984, 21.134], [9.191, 9.983, 19.736], [10.072, 6.425, 16.2], [2.605, 1.357, 16.962], [6.466, 2.983, 19.53], [1.384, 2.954, 17.429], [3.747, 0.112, 13.481], [8.044, 10.361, 16.451], [7.714, 2.981, 21.119], [3.622, 8.234, 21.549], [5.053, 4.736, 20.014], [3.704, 5.188, 15.036], [6.196, 6.381, 17.386], [1.219, 2.978, 19.551], [3.937, 2.985, 19.734], [9.185, 8.517, 16.342], [3.791, 1.068, 15.256], [4.885, 6.689, 15.856], [5.052, 8.238, 20.012], [5.054, 1.236, 20.013], [2.308, 9.798, 15.486], [1.178, 8.235, 21.51], [8.86, 4.731, 21.551], [10.494, 8.402, 17.868], [10.307, 8.234, 20.035], [8.513, 3.723, 14.612], [0.203, 1.231, 17.988], [10.437, 10.215, 15.91], [1.178, 1.236, 21.51], [8.864, 1.231, 21.552], [0.533, 0.871, 13.852], [9.192, 6.484, 19.741], [3.621, 4.736, 21.548], [7.617, 4.994, 17.242], [5.257, 3.089, 14.532], [8.165, 2.535, 16.87], [7.098, 4.537, 13.981], [4.906, 9.917, 15.942], [10.601, 2.886, 15.913], [1.0, 10.266, 14.77], [2.378, 6.798, 15.506], [5.889, 2.373, 11.707], [5.753, 4.401, 15.315]]}, "run_times": ["melt and quench of 2 cells with the learned potential PET-MAD, 64 runs (153 atoms): 2,022 to 5,559 s each on 4 vCPUs (AMD EPYC, Intel Xeon).", "r²SCAN relaxation, 128 runs (153 atoms): 87 to 717 s each on 16 vCPUs (AMD EPYC, Intel Xeon).", "HSE06 single point, 4 runs (153 atoms): 352 to 826 s each on 16 vCPUs (AMD EPYC, Intel Xeon)."]}